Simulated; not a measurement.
{"formula": "RbLuTe2", "space_group": "P6_3/mmc", "property": "refractive index and optical absorption", "method": {"name": "r²SCAN+rVV10 by independent particles, moved to HSE06's gap, without excitons, local fields, phonons or spin–orbit coupling", "program": "dft", "known_error": "In our tests on 54 crystals with direct gaps over 1.2 eV, it missed the refractive index measured below the gap by 3% on average, while Abbe numbers were about a quarter too high, and absorption near the edge was often only half the measured."}, "notes": ["If p, d or f levels of Te form a band edge, spin–orbit coupling mixes them, which can brighten a weak or forbidden transition, though not one that parity forbids, and can shrink the spread between polarisations.", "The onsets share the error of HSE06's gap. In our tests on 150 semiconductors to which it gave 1 to 4 eV, HSE06 missed the measured gap by 0.3 eV on average, and was up to about 1 eV too narrow in ionic ones.", "The remaining notes are on the crystal's structure and ground state.", "The gap in r²SCAN+rVV10 is typically 20 to 30% too narrow, by our tests.", "With spin–orbit coupling a gap in r²SCAN+rVV10 is usually too narrow, so it needn't be nearer the real one than the gap without."], "caution": "Some of these results are doubtful; see the notes after them.", "structure": {"cell": {"a": 4.402, "c": 16.896}, "sites": [["Rb", "2c", "1/3", "2/3", 0.25], ["Lu", "2a", 0, 0, 0], ["Te", "4f", "1/3", "2/3", 0.599]], "relaxed_in": "r²SCAN+rVV10", "starting_structure": "a calculated one from the Alexandria database"}, "values": {"refractive_index_at_long_wavelengths": 2.47, "electronic_permittivity": 6.1, "refractive_index_at_589_nm": 2.71, "refractive_index_at_589_nm_by_polarisation": {"across c": 2.78, "along c": 2.57}, "birefringence_at_long_wavelengths": 0.127, "birefringence_at_589_nm": 0.21, "abbe_number": null, "onset_of_direct_absorption_at_1_per_μm_eV": 3.08, "onset_above_band_gap_eV": 1.03, "onset_of_direct_absorption_at_10_per_μm_eV": 3.18, "direct_absorption_at_589_nm_per_μm": 0, "efficiency_of_an_ideal_solar_cell_0.5_μm_thick_by_direct_absorption_percent": 2.4}, "ground_state": {"method": "r²SCAN+rVV10", "program": "dft", "energy_above_hull_meV_per_atom": 0, "magnetic_order": "none"}, "notes_on_the_results": {"notes": ["Every transition is moved up by 0.45 eV, which makes the least direct gap 2.93 eV, as in HSE06. The band gap in HSE06 is 2.05 eV, and without phonons nothing is absorbed between the two.", "The transition across r²SCAN+rVV10's least direct gap, at Γ, is weak: its Kane energy 2|p|²/m is 0.13 eV, as a mean over polarisations (0.19 across c and 0.00 along c). That is summed over the 4 transitions within about 0.03 eV of the lowest. The first transition at that point whose mean Kane energy is 1 eV or more lies 0.38 eV higher.", "Some polarisation reaches 1 per μm at 3.05 eV, and at 3.14 eV all of them do, a spread of 0.09 eV. By axis, it is first reached at 3.14 eV across c and 3.05 eV along c.", "Up to 10 eV, the mean ε₂, smoothed by 0.1 eV, has peaks of 12 at 3.5 eV, 8.5 at 5.6 eV, 9.6 at 6.7 eV and 4.3 at 8.5 eV.", "The mean index rises by 0.2528 from 656 to 486 nm, for an Abbe number of 6.8, which doesn't count, since with phonons the crystal would absorb some of that light across its indirect gap.", "Sunlight (AM1.5G) offers 13.5 mA/cm² above the band gap of 2.05 eV, of which a film 500 nm thick on a mirror, with no reflection at its front, absorbs 1.5 by direct transitions. With only the radiative loss of a perfect absorber with that gap, a film's efficiency would be 2.4%. With so indirect a gap a real film also absorbs with a phonon's help, as silicon does, and could be far more efficient.", "Spin–orbit coupling, which is left out, narrows the least direct gap by 0.35 eV, and may move the onsets by as much. A solar cell's efficiency could be far from this one."]}, "run_times": {"this_property": ["HSE06 single point with band energies (8 atoms, 50 k-points, bands at 3 k-points): 23 s on 16 vCPUs (Intel Xeon).", "r²SCAN+rVV10 single point with independent-particle optics (8 atoms, 98 k-points, 125 bands, k·p interpolation between the k-points): 98 s on 4 vCPUs (Intel Xeon).", "r²SCAN+rVV10 single point with independent-particle optics (8 atoms, 98 k-points, 1 k-point for the optics, 27 empty bands): 32 s on 4 vCPUs (Intel Xeon).", "Together these used 15 vCPU-minutes."]}}